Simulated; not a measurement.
{"formula": "Bi3Se4", "space_group": "R-3m", "property": "Raman spectrum", "method": {"name": "harmonic modes at Γ, from force constants by displacements in r²SCAN+rVV10", "program": "The DFT code, with our own scripts for the modes and their symmetries", "known_error": "In our tests on 8 metals, half of 23 measured Raman lines were met within 2.1%, but three were 13 to 15% off."}, "notes": ["Only a few kinds of bond are examined in naming a mode's motion, so it may also stretch others.", "The lines' areas aren't calculated.", "The k-points can move a metal's low modes far: in our tests a denser mesh raised one by half in one metal, and made a large imaginary one real in another.", "Wavevectors q are in the reciprocal axes of the conventional cell.", "The vibrations are calculated without spin–orbit coupling, which can shift them with such heavy atoms."], "caution": "Some of these results are doubtful; see the notes after them.", "structure": {"cell": {"a": 4.325, "c": 37.706}, "sites": [["Bi", "3a", 0, 0, 0], ["Bi", "6c", 0, 0, 0.4281], ["Se", "6c", 0, 0, 0.1313], ["Se", "6c", 0, 0, 0.2905]], "relaxed_in": "r²SCAN+rVV10", "starting_structure": "a calculated one from the Materials Project"}, "values": {"lines_allowed_by_symmetry": 6, "strongest_line_cm-1": null, "strongest_line_percent_of_area": null, "strongest_line_efficiency_1e-9_per_cm_per_sr": null, "total_efficiency_1e-9_per_cm_per_sr": null, "lines": [{"frequency_cm-1": 32, "symmetry": "Eg", "kinetic_energy_and_motion": "Bi 84%, Se 16%"}, {"frequency_cm-1": 49, "symmetry": "A1g", "kinetic_energy_and_motion": "Bi 72%, Se 28%"}, {"frequency_cm-1": 88, "symmetry": "Eg", "kinetic_energy_and_motion": "Se 88%; stretches Bi–Se"}, {"frequency_cm-1": 135, "symmetry": "Eg", "kinetic_energy_and_motion": "Se 96%"}, {"frequency_cm-1": 154, "symmetry": "A1g", "kinetic_energy_and_motion": "Se 75%, Bi 25%; stretches Bi–Se"}, {"frequency_cm-1": 156, "symmetry": "A1g", "kinetic_energy_and_motion": "Se 97%"}], "optical_modes_by_where_symmetry_allows_them": {"Raman": "3A1g + 3Eg", "infrared": "3A2u + 3Eu"}}, "ground_state": {"method": "r²SCAN+rVV10", "program": "dft", "energy_above_hull_meV_per_atom": 76, "magnetic_order": "none"}, "notes_on_the_results": {"notes": ["In r²SCAN+rVV10 the crystal has no gap, so any laser would be in resonance.", "Its harmonic spectrum, by frozen waves, leaves it unsettled whether any mode is imaginary. The lowest came out at 3i cm⁻¹ at q = (1/8, 0, 7/8)."]}, "run_times": {"this_property": ["r²SCAN+rVV10 finite-difference Γ-point phonons with their ground state (7 atoms, 432 k-points): 3.0 min on 16 vCPUs (AMD EPYC)."]}}